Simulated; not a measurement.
{"formula": "Na2InNpCl6", "space_group": "R3", "property": "relaxed structure and formation energy", "method": {"name": "r²SCAN+rVV10", "program": "dft", "known_error": "On compounds of Pa to Cm in our tests, with or without rVV10, it missed over 50 measured formation enthalpies by 0.07 to 0.08 eV per atom and 147 volumes by 2.2% on average."}, "notes": ["A learned potential took the relaxation's first steps, and DFT finished it. No distortion of lower symmetry was looked for, except any that an order of spins or orbitals brings, so the crystal may be unstable against one.", "The values with spin–orbit coupling rest on a further run, with no atom moved and the spins started along c. All the others leave it out. With Pa to Cm we haven't tested the coupling's effect on the formation energy against measurement, and it can differ much between functionals and between programs.", "The hull is built from a list of measured and predicted phases of these elements, in the same method. Most of those were relaxed by a learned potential and then loosely by DFT, which in a few left the potential's cell as it was.", "In our tests the cohesive energies of Th to Cm missed by up to 1 eV per atom.", "A label such as Na1 counts that element's sites, in the structure's order.", "The formation energy is relative to bcc Na, fcc In, α-Np and Cl₂ molecules.", "Our list of phases has no other structure of this formula, so none was compared.", "A partly filled 5f shell has several states in r²SCAN, and a calculation can end in one that is up to 0.1 eV per atom above the lowest, with another gap and another ranking of the magnetic orders.", "The moments on neptunium are the spins alone, without the orbital moment, which opposes the spin and is usually as large or larger. The real moments on neptunium, and their order, may be quite different, or they may vanish.", "Neptunium has no stable isotope, so this crystal is radioactive.", "r²SCAN+rVV10 can choose the wrong magnetic order, or give one to a crystal that really has none."], "caution": "Some of these results are doubtful; see the notes after them.", "values": {"formation_energy_eV_per_atom": -2.005, "energy_above_hull_meV_per_atom": 69, "cohesive_energy_eV_per_atom": 3.77, "band_gap_eV": 1.92, "gap_is_direct": true, "least_direct_gap_eV": 1.92, "density_g_per_cm3": 3.59, "volume_Å3_per_atom": 28.21, "magnetic_order": "ferromagnetic", "kind_of_order_is_decided_in_this_method": false, "net_moment_μB_per_formula_unit": 4.0, "formation_energy_with_spin_orbit_eV_per_atom": -1.98, "band_gap_with_spin_orbit_eV": 1.86, "dimensions_of_bonding": 3, "is_polar": true, "nearest_neighbours_Å": {"Na–Cl": 2.72, "Np–Cl": 2.75, "In–Cl": 3.07}, "neighbours": {"Na1": "6 Cl (3 at 2.72 and 3 at 2.82 Å) [NaCl₆ octahedron, angles 82 to 98°]", "Na2": "6 Cl (3 at 2.75 and 3 at 2.83 Å) [NaCl₆ octahedron, angles 78 to 100°]", "In": "6 Cl (3 at 3.07 and 3 at 3.28 Å) [InCl₆ octahedron, angles 74 to 112°]", "Np": "6 Cl (3 at 2.75 and 3 at 2.76 Å) [NpCl₆ octahedron, angles 80 to 100°]", "Cl1": "1 Np at 2.75 Å, 2 Na at 2.75 and 2.82 Å and 1 In at 3.28 Å", "Cl2": "2 Na at 2.72 and 2.83 Å, 1 Np at 2.76 Å and 1 In at 3.07 Å"}, "shortest_distances_of_other_pairs_Å": {"Na–Np": 3.81}, "lowest_mixture_of_other_formulas": [{"formula": "NaCl", "space_group": "Fm-3m", "share_of_atoms": 0.4, "formation_energy_eV_per_atom": -2.147, "structure_is_from": "the Materials Project"}, {"formula": "NpCl3", "space_group": "P6_3/m", "share_of_atoms": 0.4, "formation_energy_eV_per_atom": -2.533, "structure_is_from": "the Materials Project"}, {"formula": "In7Cl9", "space_group": "Pa-3", "share_of_atoms": 0.178, "formation_energy_eV_per_atom": -1.137, "structure_is_from": "the Materials Project"}, {"formula": "In", "share_of_atoms": 0.022}], "energy_above_that_mixture_meV_per_atom": 69}, "structure": {"cell": {"a": 7.145, "c": 19.14}, "sites": [["Na", "3a", 0, 0, 0], ["Na", "3a", 0, 0, 0.4862], ["In", "3a", 0, 0, 0.209], ["Np", "3a", 0, 0, 0.6853], ["Cl", "9b", 0.0146, 0.3466, 0.7529], ["Cl", "9b", 0.0189, 0.5977, 0.2549]], "relaxed_in": "r²SCAN+rVV10", "before_relaxation": {"source": "a calculated one from the Alexandria database", "space_group": "R3", "cell": {"a": 7.269, "c": 19.964}, "sites": [["Na", "3a", 0, 0, 0], ["Na", "3a", 0, 0, 0.4884], ["In", "3a", 0, 0, 0.2015], ["Np", "3a", 0, 0, 0.685], ["Cl", "9b", 0.0115, 0.3342, 0.7532], ["Cl", "9b", 0.0274, 0.6183, 0.2605]]}}, "notes_on_the_results": {"notes": ["Through its 6 Cl, Na1 shares a face with 1 In, edges with 3 Np, and corners with 6 Na (Na–Cl–Na 130 to 152°) and 3 In. Through its 6 Cl, Na2 shares a face with 1 Np, edges with 3 In, and corners with 6 Na (Na–Cl–Na 130 to 152°) and 3 Np. Through its 6 Cl, In shares a face with 1 Na, edges with 3 Na, and corners with 3 Na and 6 Np. Through its 6 Cl, Np shares a face with 1 Na, edges with 3 Na, and corners with 3 Na and 6 In.", "The magnetic order is undecided, since the lowest states are too close to rank with confidence. The spins lie 7.1 Å or more apart and hardly couple, so they would be paramagnetic at all but the lowest temperatures.", "The band gap is direct, at the zone-boundary point k = (0, 0, 1.5). Both edges of the gap belong to the majority spin. r²SCAN puts the filled 5f levels of neptunium too high and the empty ones too low, so the real gap may be much wider than r²SCAN's, as it was by 1.5 to 2 eV in our tests of three dioxides. Here k is in the reciprocal axes of the conventional cell."]}, "run_times": {"relaxation_and_ground_state": ["The learned potential PET-OMat, first guess at the structure, which DFT may not use (10 atoms): 11 s on 4 vCPUs (Intel Xeon).", "r²SCAN+rVV10 single point, 3 runs (10 atoms, spin-polarised): from 27 s (4×4×4 k-mesh, light settings) to 2.6 min (50 k-points) on 4 vCPUs, summing to 3.7 min.", "r²SCAN+rVV10 single point, 3 runs (20 atoms, spin-polarised, light settings): from 17 s (25 k-points) to 40 s (32 k-points) on 16 vCPUs (Intel Xeon), summing to 82 s.", "r²SCAN+rVV10 relaxation, 3 runs (spin-polarised): from 35 s (10 atoms, 162 k-points, 2 steps) to 4.0 min (10 atoms, 50 k-points, 11 steps) on 16 vCPUs, summing to 5.3 min.", "r²SCAN+rVV10 single point with band energies, 2 runs (10 atoms, 162 k-points, spin-polarised): 46 s (bands at 17 k-points) and 59 s (bands at 41 k-points) on 16 vCPUs (Intel Xeon).", "r²SCAN+rVV10 single point with band energies (10 atoms, 25 k-points, bands at 10 k-points, spin-polarised): 1.9 min on 4 vCPUs (Intel Xeon).", "r²SCAN+rVV10+SOC single point with band energies (10 atoms, 25 k-points, bands at 10 k-points): 63 s on 16 vCPUs (Intel Xeon).", "Together these used 2.9 vCPU-hours."]}}